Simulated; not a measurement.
{"formula": "Ba2AgF6", "space_group": "Cmce", "property": "magnetic ordering temperature, exchange couplings and magnons", "method": {"name": "r²SCAN fit to collinear orders' energies, with a classical Monte Carlo", "program": "The DFT code and UppASD 6.0.2", "known_error": "Our tests had too few crystals with such spins to give its error."}, "notes": ["These values belong to the calculated collinear order, which may well not be the real one, and another order would have others.", "The couplings are from the energies of collinear orders, with the relaxed crystal held. 15 runs were made, in cells of up to 36 atoms. The k-meshes have 16 to 36 points.", "The Curie–Weiss temperature is much rougher than an ordering temperature, and can have the wrong sign where couplings compete.", "A coupling's neighbours are the number of such pairs that an atom of its first site has, on average.", "With the same couplings, quantum spins S would have mean-field and Curie–Weiss temperatures (S + 1)/S times as large as these classical ones.", "The remaining notes are on the crystal's structure and ground state.", "r²SCAN can choose the wrong magnetic order, or give one to a crystal that really has none."], "caution": "Some of these results are doubtful; see the notes after them.", "values": {"curie_temperature_K": 16, "mean_field_temperature_K": 50, "curie_weiss_temperature_K": 50, "model_keeps_the_order": true, "magnon_bandwidth_meV": 57, "mean_spins_with_what_they_induce_μB": {"Ag": 1.0}, "chief_couplings": [{"pair": "Ag–Ag", "distance_Å": 4.32, "neighbours": 4, "J_meV": 3.55}, {"pair": "Ag–Ag", "distance_Å": 6.09, "neighbours": 2, "J_meV": 0.09}, {"pair": "Ag–Ag", "distance_Å": 6.12, "neighbours": 2, "J_meV": 0.16}, {"pair": "Ag–Ag", "distance_Å": 8.64, "neighbours": 2, "J_meV": -0.89}]}, "structure": {"cell": {"a": 15.765, "b": 6.094, "c": 6.123}, "sites": [["Ag", "4a", 0, 0, 0], ["Ba", "8d", 0.344, 0, 0], ["F", "8d", 0.1311, 0, 0], ["F", "8e", 0.25, 0.2481, 0.25], ["F", "8f", 0, 0.1829, 0.6422]], "relaxed_in": "r²SCAN", "starting_structure": "a guess, made by putting other elements into another crystal's structure, and relaxing or resizing it with learned potentials"}, "ground_state": {"method": "r²SCAN", "program": "dft", "energy_above_hull_meV_per_atom": 14, "magnetic_order": "ferromagnetic", "kind_of_order_is_decided_in_this_method": false}, "notes_on_the_results": {"notes": ["They are fitted to E = −Σ J e·e over pairs of unit vectors, so a positive J favours parallel spins. There are 6 couplings, out to 8.6 Å, which take in those of longer bonds. Of the couplings, 2 are too small to tell from none, and taken as none. The fit misses the energies by 0.05 meV per spin, where those energies span 14 meV per spin. Divalent silver is like divalent copper, for which KCuF₃ came out over four times too warm, and it has hardly been tested here.", "All of one atom's couplings add up to: Ag +12.9 meV.", "In the model this order is stable against every small turn, so no spiral, canting or other order lies lower.", "In one direction its order has next to no stiffness, since its layers or chains are hardly coupled or since couplings cancel, and a lone layer or chain of such spins never quite orders. So the Monte Carlo's figure is only an estimate: the temperature at which the order spreads across the finite sample that was simulated, or across one of its layers. Whether and where the real crystal orders would depend on its anisotropy and on quantum fluctuations, which are left out.", "The magnons are from linear spin-wave theory without anisotropy, and some spins twist almost freely, at least in one direction, so no stiffness is given for the long waves.", "The remaining notes are on the crystal's structure and ground state.", "The magnetic order is undecided, since the lowest states are too close to rank with confidence.", "Without a U, the gap in r²SCAN of a compound with moments on an open d shell can be several times too narrow."]}, "run_times": {"this_property": ["r²SCAN single point, 11 runs (36 atoms, spin-polarised): from 12 s to 20 s (both of those: 18 k-points) on 16 vCPUs (AMD EPYC), summing to 3.0 min.", "r²SCAN single point, 4 runs (spin-polarised): from 18 s (18 atoms, 36 k-points) to 52 s (36 atoms, 16 k-points) on 4 vCPUs (AMD EPYC), summing to 2.1 min.", "UppASD, classical Heisenberg Monte Carlo temperature scan with the model's ground state and spin waves (2 spins and 10 couplings per cell, supercells of some thousands of spins): 54 s on 16 vCPUs (AMD EPYC).", "Together these used 70 vCPU-minutes."]}}